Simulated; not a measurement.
{"material": "monolayer WS₂ on VTe₂", "family": "contacts to monolayer semiconductors", "design": {"channel": "WS2", "contact": "VTe2", "face": null}, "system": "monolayer WS₂ on VTe₂", "channel": "WS₂", "contact": "VTe₂", "contact_structure": "1T", "contact_face": "(0001)", "method": "One unstrained sheet on a slab of the contact, relaxed in r²SCAN+rVV10 by our DFT code, with 0.1 eV of Gaussian smearing, from a structure that the learned potential PET-MAD had chosen and relaxed. The free sheet's HSE06 band edges, with spin–orbit shifts from r²SCAN in VASP, are placed by the electrostatic potential at the sheet's innermost atoms. The values are the cells' weighted mean.", "check_against_measurements": {"summary": "Against published spectra of 18 monolayers on clean conductors (such as those of Bruix et al.), hole barriers were 0.20 eV off (root mean square, and 0.64 at worst), and the change from one channel to another 0.13 eV off, while three monolayer transistors' electron barriers (Xing et al. and Liu et al.) were 0.16 to 0.63 eV under the calculated ones. The change from one contact to another is much less sure: in those spectra it was 0.23 eV off, no better than predicting no change (0.20), and in devices, mostly of thicker flakes that were calculated as one sheet, it was 0.34 eV off against 0.42, a gain that rests on one laboratory's series, with only 5 of 14 large calculated changes measured at half their size or more. One more measured contact gave no result, as its relaxation didn't settle. A later comparison, with one spectrum each of MoSSe, WSSe, PtTe₂, phosphorene, arsenene and PbI₂ (such as that of Sakano et al.), was worse: their hole barriers were 0.38 eV off (0.73 for phosphorene), and a change of channel 0.41 eV, against 0.73 for predicting none. Beyond those, only the dichalcogenides of Mo and W, PtSe₂, InSe and GaSe were compared. The other properties, the metallic compounds and most of the other contacts weren't.", "properties": {"electron barrier": {"bar": "missed, with an error of 0.23 eV in a change of contact in spectra, against 0.20 for predicting no change, though it met the bar in devices and, over all the spectra, for a change of channel", "least_change_taken_as_resolved": "0.45 eV"}, "hole barrier": {"bar": "missed, with an error of 0.23 eV in a change of contact in spectra, against 0.20 for predicting no change, though it met the bar in devices and, over all the spectra, for a change of channel", "least_change_taken_as_resolved": "0.45 eV"}}, "failed": {"a barrier's change between two contacts, against spectra": "an error in a change of 0.23 eV, against a bar of 0.40 and 0.20 for predicting no change, though it beat that against devices"}}, "limits": "This is an ideal, clean and static contact to an undoped sheet, unlike a metal that is evaporated straight onto one. The free sheet's edges are moved rigidly, which leaves out the contact's screening of the gap and the mixing of their states. Barriers read from transistors can be far lower. Only pure Fe, Co and Ni have spin, and no charge density wave is looked for. The sheet can shift one thin slab's work function by up to about 0.3 eV.", "definitions": "The electron barrier is the sheet's conduction edge less the Fermi level, and the hole barrier the Fermi level less its valence edge. The spacing is between the two facing planes of atoms. The work of separation parts the two without letting either relax.", "free_sheet": {"structure": "2H", "lattice_A": [3.17, 3.17], "ionisation_energy_eV": 5.89, "electron_affinity_eV": 3.823}, "values": {"electron_barrier_eV": 1.046, "hole_barrier_eV": 1.02, "work_function_of_slab_underside_eV": 4.837, "vacuum_level_change_on_adding_sheet_eV": 0.044, "rigid_work_of_separation_J_per_m2": 0.28, "spacing_between_outer_planes_A": 3.611}, "cells": [{"contact_thickness": "2 layers", "contact_strains": [0.0015, 0.0015], "area_A2": 78.3, "weight": 1, "values": {"electron_barrier_eV": 1.046, "hole_barrier_eV": 1.02, "work_function_of_slab_underside_eV": 4.837, "vacuum_level_change_on_adding_sheet_eV": 0.044, "rigid_work_of_separation_J_per_m2": 0.28, "spacing_between_outer_planes_A": 3.611}, "largest_force_eV_per_A": 0.014, "structure_from_learned_potential": {"cell_A": [[9.509, 0.0, 0.0], [-4.754, 8.235, 0.0], [0.0, 0.0, 31.024]], "symbols": ["W", "S", "S", "W", "S", "S", "W", "S", "S", "W", "S", "S", "W", "S", "S", "W", "S", "S", "W", "S", "S", "W", "S", "S", "W", "S", "S", "Te", "Te", "Te", "Te", "Te", "Te", "Te", "V", "V", "V", "V", "V", "V", "V", "Te", "Te", "Te", "Te", "Te", "Te", "Te", "Te", "Te", "Te", "Te", "Te", "Te", "Te", "V", "V", "V", "V", "V", "V", "V", "Te", "Te", "Te", "Te", "Te", "Te", "Te"], "positions_A": [[4.777, 2.219, 22.463], [4.779, 4.054, 24.02], [4.782, 4.044, 20.9], [3.194, 4.967, 22.457], [3.192, 6.798, 24.016], [3.194, 6.795, 20.89], [1.605, 7.708, 22.454], [1.609, 9.539, 24.019], [1.603, 9.535, 20.897], [7.944, 2.222, 22.454], [7.946, 4.052, 24.015], [7.948, 4.05, 20.889], [6.363, 4.966, 22.454], [6.358, 6.796, 24.017], [6.359, 6.799, 20.894], [4.774, 7.713, 22.454], [4.773, 9.543, 24.017], [4.778, 9.547, 20.895], [11.113, 2.225, 22.461], [11.115, 4.056, 24.018], [11.123, 4.054, 20.898], [9.53, 4.967, 22.453], [9.53, 6.795, 24.017], [9.526, 6.797, 20.894], [7.943, 7.71, 22.459], [7.944, 9.542, 24.024], [7.945, 9.543, 20.909], [0.006, -0.009, 17.292], [3.405, 1.171, 17.278], [0.673, 3.52, 17.288], [-2.029, 5.877, 17.289], [6.797, 2.359, 17.289], [4.07, 4.707, 17.291], [1.362, 7.059, 17.294], [1.36, 1.562, 15.595], [4.76, 2.746, 15.595], [2.038, 5.094, 15.599], [-0.67, 7.443, 15.592], [-1.356, 3.918, 15.588], [5.44, 6.27, 15.597], [7.476, 0.389, 15.6], [-0.676, 1.957, 13.897], [2.719, 3.137, 13.9], [0.006, 5.489, 13.894], [-2.713, 7.841, 13.897], [6.114, 4.314, 13.895], [3.398, 6.666, 13.902], [5.44, 0.785, 13.899], [0.0, 0.0, 10.397], [3.396, 1.176, 10.397], [0.679, 3.529, 10.397], [-2.038, 5.882, 10.397], [6.792, 2.353, 10.397], [4.075, 4.706, 10.397], [1.358, 7.058, 10.397], [1.358, 1.568, 8.702], [4.754, 2.745, 8.702], [2.038, 5.098, 8.702], [-0.679, 7.45, 8.702], [-1.358, 3.921, 8.702], [5.434, 6.274, 8.702], [7.471, 0.392, 8.702], [-0.679, 1.961, 7.0], [2.717, 3.137, 7.0], [0.0, 5.49, 7.0], [-2.717, 7.843, 7.0], [6.113, 4.313, 7.0], [3.396, 6.666, 7.0], [5.434, 0.784, 7.0]]}, "structure_after_dft": {"cell_A": [[9.509, 0.0, 0.0], [-4.754, 8.235, 0.0], [0.0, 0.0, 31.024]], "symbols": ["W", "S", "S", "W", "S", "S", "W", "S", "S", "W", "S", "S", "W", "S", "S", "W", "S", "S", "W", "S", "S", "W", "S", "S", "W", "S", "S", "Te", "Te", "Te", "Te", "Te", "Te", "Te", "V", "V", "V", "V", "V", "V", "V", "Te", "Te", "Te", "Te", "Te", "Te", "Te", "Te", "Te", "Te", "Te", "Te", "Te", "Te", "V", "V", "V", "V", "V", "V", "V", "Te", "Te", "Te", "Te", "Te", "Te", "Te"], "positions_A": [[4.778, 2.22, 22.44], [4.782, 4.054, 23.998], [4.783, 4.045, 20.874], [3.198, 4.968, 22.434], [3.194, 6.798, 23.994], [3.194, 6.796, 20.864], [1.607, 7.708, 22.431], [1.61, 9.537, 23.996], [1.602, 9.535, 20.871], [7.945, 2.222, 22.43], [7.948, 4.052, 23.991], [7.948, 4.051, 20.862], [6.364, 4.968, 22.43], [6.358, 6.797, 23.994], [6.359, 6.802, 20.867], [4.776, 7.716, 22.43], [4.774, 9.544, 23.995], [4.778, 9.55, 20.869], [11.115, 2.227, 22.439], [11.118, 4.058, 23.997], [11.125, 4.055, 20.872], [9.532, 4.967, 22.429], [9.53, 6.795, 23.994], [9.525, 6.798, 20.868], [7.944, 7.712, 22.436], [7.945, 9.542, 24.003], [7.944, 9.545, 20.885], [0.005, -0.007, 17.268], [3.406, 1.174, 17.239], [0.67, 3.524, 17.257], [-2.026, 5.879, 17.263], [6.799, 2.367, 17.26], [4.069, 4.716, 17.258], [1.367, 7.061, 17.268], [1.351, 1.56, 15.547], [4.761, 2.764, 15.546], [2.03, 5.093, 15.546], [-0.659, 7.436, 15.543], [-1.361, 3.927, 15.536], [5.447, 6.279, 15.546], [7.475, 0.397, 15.55], [-0.679, 1.959, 13.853], [2.717, 3.136, 13.858], [0.006, 5.488, 13.844], [-2.708, 7.843, 13.856], [6.115, 4.321, 13.847], [3.399, 6.668, 13.863], [5.44, 0.788, 13.859], [0.0, 0.0, 10.479], [3.396, 1.176, 10.479], [0.679, 3.529, 10.479], [-2.038, 5.882, 10.479], [6.792, 2.353, 10.479], [4.075, 4.706, 10.479], [1.358, 7.058, 10.479], [1.358, 1.568, 8.79], [4.754, 2.745, 8.79], [2.038, 5.098, 8.79], [-0.679, 7.45, 8.79], [-1.358, 3.921, 8.79], [5.434, 6.274, 8.79], [7.471, 0.392, 8.79], [-0.679, 1.961, 7.074], [2.717, 3.137, 7.074], [0.0, 5.49, 7.074], [-2.717, 7.843, 7.074], [6.113, 4.313, 7.074], [3.396, 6.666, 7.074], [5.434, 0.784, 7.074]]}}], "run_times": ["starting structure from the learned potential PET-MAD (69 atoms): 25 s on 16 vCPUs (AMD EPYC).", "r²SCAN+rVV10 relaxation in our DFT code (69 atoms): 486 s on 16 vCPUs (Intel Xeon).", "r²SCAN+rVV10 single point in our DFT code (69 atoms): 160 s on 60 vCPUs (AMD EPYC).", "r²SCAN+rVV10 single points on the whole and its two parts in our DFT code (69 atoms): 110 s on 16 vCPUs (AMD EPYC)."]}